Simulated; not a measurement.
{"series": "Sc on C's site in different crystals, at a charge of +1, as a scatterer of heat", "what_changes": "the host, in order of its own conductivity", "about": "These values are gathered from the members' own records, and the series may have further members that aren't given here. A pair of members is compared in the methods that have both. The methods disagree on it if two put it in opposite orders, each by more than any stated margin, and it's otherwise too close to tell if one is within that margin. Signs are counted likewise. A percentage is null where the mean size is within the margin. Agreement between methods doesn't show that they're right.", "quantities": [{"quantity": "the thermal resistivity that 1e20 defects per cm³ add at 300 K, in m K/kW", "methods_and_checks": ["Each value is from VASP's force constants in that method, our T-matrix for one defect, and phono3py's Boltzmann equation, with our own sum over the three lowest branches. HSE06 and PBEsol take part of their force constants from r²SCAN, so the three aren't independent. Scattering by free carriers is left out, and for dopants that give them the measured added resistivity is typically four times r²SCAN's. For other impurities r²SCAN's is typically off by a factor of 1.6, either way. Both missed our pass mark of 1.5. Defects nearly always lower the conductivity, so the tally of signs says little here."], "members": [{"member": "4H-SiC", "note": "It's at 2b (0.3333, 0.6667, 0.4381). In r²SCAN the guest has moved 1.5 Å off the site of the C that it replaces, so it isn't a plain substitution, and is more like an interstitial beside a vacancy.", "r²SCAN": 3.72, "HSE06": 3.57, "PBEsol": 4.04}, {"member": "3C-SiC", "note": "In r²SCAN the guest has moved 1.4 Å off the site of the C that it replaces, so it isn't a plain substitution, and is more like an interstitial beside a vacancy.", "r²SCAN": 3.74, "HSE06": 3.7, "PBEsol": 4.24}, {"member": "diamond", "note": "It's rough in r²SCAN and HSE06, for a reason that its own record gives.", "r²SCAN": 1.79, "HSE06": 1.63}], "agreement": {"all methods": {"on_each_member's_sign": {"agree": 3, "disagree": 0}, "on_each_pair's_order": {"agree": 3, "disagree": 0}}, "HSE06 against r²SCAN": {"on_each_member's_sign": {"agree": 3, "disagree": 0}, "on_each_pair's_order": {"agree": 3, "disagree": 0}, "mean_difference": -0.117, "mean_absolute_difference_as_percent_of_the_mean_size": 3.8, "mean_absolute_difference_in_changes_between_members_as_percent_of_their_mean_size": 6.2}, "PBEsol against r²SCAN": {"on_each_member's_sign": {"agree": 2, "disagree": 0}, "on_each_pair's_order": {"agree": 1, "disagree": 0}, "mean_difference": 0.41, "mean_absolute_difference_as_percent_of_the_mean_size": 11.0, "mean_absolute_difference_in_changes_between_members_as_percent_of_their_mean_size": 900.0}}}, {"quantity": "the fall in the conductivity, as a mean over directions, at 300 K with 1e20 defects per cm³, in per cent", "methods_and_checks": ["Each value is from VASP's force constants in that method, our T-matrix for one defect, and phono3py's Boltzmann equation, with our own sum over the three lowest branches. HSE06 and PBEsol take part of their force constants from r²SCAN, so the three aren't independent. Scattering by free carriers is left out, and for dopants that give them the measured added resistivity is typically four times r²SCAN's. For other impurities r²SCAN's is typically off by a factor of 1.6, either way. Both missed our pass mark of 1.5. Defects nearly always lower the conductivity, so the tally of signs says little here."], "members": [{"member": "4H-SiC", "note": "It's at 2b (0.3333, 0.6667, 0.4381). In r²SCAN the guest has moved 1.5 Å off the site of the C that it replaces, so it isn't a plain substitution, and is more like an interstitial beside a vacancy.", "r²SCAN": 60.5, "HSE06": 61.8, "PBEsol": 62.6}, {"member": "3C-SiC", "note": "In r²SCAN the guest has moved 1.4 Å off the site of the C that it replaces, so it isn't a plain substitution, and is more like an interstitial beside a vacancy.", "r²SCAN": 64.1, "HSE06": 65.7, "PBEsol": 66.3}, {"member": "diamond", "note": "It's rough in r²SCAN and HSE06, for a reason that its own record gives.", "r²SCAN": 80.1, "HSE06": 80.4}], "agreement": {"margin": 1.0, "all methods": {"on_each_member's_sign": {"agree": 3, "disagree": 0}, "on_each_pair's_order": {"agree": 3, "disagree": 0}}, "HSE06 against r²SCAN": {"on_each_member's_sign": {"agree": 3, "disagree": 0}, "on_each_pair's_order": {"agree": 3, "disagree": 0}, "mean_difference": 1.07, "mean_absolute_difference_as_percent_of_the_mean_size": 1.6, "mean_absolute_difference_in_changes_between_members_as_percent_of_their_mean_size": 6.6}, "PBEsol against r²SCAN": {"on_each_member's_sign": {"agree": 2, "disagree": 0}, "on_each_pair's_order": {"agree": 1, "disagree": 0}, "mean_difference": 2.15, "mean_absolute_difference_as_percent_of_the_mean_size": 3.5, "mean_absolute_difference_in_changes_between_members_as_percent_of_their_mean_size": 2.8}}}, {"quantity": "the guest's mean stiffness against being moved alone, as a change in per cent from that of the atom that it replaces", "methods_and_checks": ["Each value is from VASP's force constants in that method, our T-matrix for one defect, and phono3py's Boltzmann equation, with our own sum over the three lowest branches. HSE06 and PBEsol take part of their force constants from r²SCAN, so the three aren't independent. Scattering by free carriers is left out, and for dopants that give them the measured added resistivity is typically four times r²SCAN's. For other impurities r²SCAN's is typically off by a factor of 1.6, either way. Both missed our pass mark of 1.5."], "members": [{"member": "4H-SiC", "note": "It's at 2b (0.3333, 0.6667, 0.4381). In r²SCAN the guest has moved 1.5 Å off the site of the C that it replaces, so it isn't a plain substitution, and is more like an interstitial beside a vacancy.", "r²SCAN": 9.0, "HSE06": 9.0, "PBEsol": 10.0}, {"member": "3C-SiC", "note": "In r²SCAN the guest has moved 1.4 Å off the site of the C that it replaces, so it isn't a plain substitution, and is more like an interstitial beside a vacancy.", "r²SCAN": 15.0, "HSE06": 15.0, "PBEsol": 15.0}, {"member": "diamond", "note": "It's rough in r²SCAN and HSE06, for a reason that its own record gives.", "r²SCAN": -23.0, "HSE06": -24.0}], "agreement": {"margin": 2.0, "all methods": {"on_each_member's_sign": {"agree": 3, "disagree": 0}, "on_each_pair's_order": {"agree": 3, "disagree": 0}}, "HSE06 against r²SCAN": {"on_each_member's_sign": {"agree": 3, "disagree": 0}, "on_each_pair's_order": {"agree": 3, "disagree": 0}, "mean_difference": -0.333, "mean_absolute_difference_as_percent_of_the_mean_size": 2.1, "mean_absolute_difference_in_changes_between_members_as_percent_of_their_mean_size": 2.6}, "PBEsol against r²SCAN": {"on_each_member's_sign": {"agree": 2, "disagree": 0}, "on_each_pair's_order": {"agree": 1, "disagree": 0}, "mean_difference": 0.5, "mean_absolute_difference_as_percent_of_the_mean_size": 4.2, "mean_absolute_difference_in_changes_between_members_as_percent_of_their_mean_size": 16.7}}}]}